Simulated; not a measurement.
{"film": "amorphous In–Ga–Zn oxide (In:Ga:Zn = 2:3:1)", "defect": "none", "method": "Plane-wave PAW DFT in VASP 6.6.1, with the potentials In_d, Ga_d_GW, Zn, O and H, at 450 eV, in a periodic amorphous cell of about 72 metal atoms, made self-consistent at the one k-point (¼, ¼, ¼). Each run begins with a rough one in PBEsol, which in a charged cell gives a BRMIX warning, as it starts from neutral atoms. Every run is a single point at a structure that r²SCAN relaxed in our DFT code, in a cell that a learned potential had quenched. The O K edge is the absorption of X-rays by one O's 1s electron, in the dipole approximation, as the mean of three polarisations. The cell is made self-consistent, without spin, with a whole 1s electron or half of one taken from that O and from the cell, in the meta-GGA r²SCAN or LAK. With that density held, the empty levels are found at four special k-points. A line's energy is its level, plus the cost in total energy of the whole hole in the same functional, plus one constant for each method, which puts crystalline ZnO's highest peak at 537.6 eV, the median of seven published spectra, which span 1.1 eV. Lines are Gaussians, 1 eV wide at half height, and there are no vibrations or excitations of a second electron. Everything is for 528 to 548 eV. The edge is where the cross-section first reaches 0.25 Mb, the mean energy is weighted by it, and a peak is a maximum that stands out by 3% of the highest. An initial-state shift is the depth of r²SCAN's 1s level with no hole, less the mean in the perfect cell. The O were drawn at random. In, Ga and Zn count as bonded to O within 2.65, 2.35 and 2.5 Å, and to H within 2.45, 2.2 and 2.25, and H to O within 1.3.", "film's_making": "The film is modelled by 8 cubic, periodic and stoichiometric cells of 174 atoms, with no surface and no hydrogen of their own. A learned potential cooled each from a melt, at 10 K/ps from 1,900 to 700 K, at no pressure. r²SCAN relaxed the cells to zero pressure, though a cube keeps a shear stress of about 1 GPa, and aged them: it put a vacancy (neutral, and +2) or a proton at each O, or a hydride beside each metal atom, relaxed, undid that and relaxed again, and kept any form that was over 0.04 eV lower with no O–O or metal–metal bond. A wider search can still find lower ones. A sputtered or ALD film isn't made so, and its structure may differ.", "known_errors": "At three sites in r²SCAN with a whole hole, a 3×3×3 mesh in place of the four k-points changed the cross-section by 1% on average, and moved the edge and peaks by at most 0.1 eV, though a faint peak can come or go. No larger cell was tried, and no second code has repeated a spectrum.", "lab_check": "Six measured peaks of crystalline β-Ga₂O₃, In₂O₃ and Mg(OH)₂ were compared with our nearest ones. On the scale that we had fixed beforehand, from the highest peaks of ZnO and MgO, r²SCAN's with a whole hole were 1.0 eV off on average, or 30% of the peaks' spacing, which misses our bar of 15%. That matched different peaks of MgO, so after seeing the spectra we set the scale here on ZnO alone. On it the miss is 0.5 eV (15%) with a whole hole in either functional, which is no fresh test. Half a hole does as well on the oxides, but gives no separate first peak in the hydroxide. The heights weren't checked, and we found no measured spectrum of a film like these or of a defect.", "series": "O K edges: perfect cells of amorphous In–Ga–Zn oxide (In:Ga:Zn = 2:3:1)", "cell": {"name": "cell 1", "atoms": "In24 Ga36 Zn12 O102", "side_Å": 13.03, "film's_density_g/cm³": 5.81}, "atoms": [{"O": "atom 161", "neighbours_(and_how_many_O_each_metal_has)": "Ga at 1.83 Å (4 O), Ga at 1.85 Å (4 O), In at 2.19 Å (6 O)", "initial-state_shift_in_r²SCAN_eV": 0.24, "cross-section_in_Mb_at_every_0.5_eV_from_528_eV": {"r²SCAN, whole hole": "0.00 0.00 0.00 0.00 0.00 0.00 0.00 0.02 0.07 0.20 0.45 0.72 0.92 1.01 1.03 1.09 1.15 1.05 0.91 0.83 0.77 0.67 0.59 0.57 0.53 0.51 0.52 0.52 0.49 0.43 0.38 0.35 0.31 0.28 0.28 0.30 0.28 0.27 0.30 0.32 0.32"}, "peaks_in_eV_(and_Mb)": {"r²SCAN, whole hole": "536.0 (1.15)", "r²SCAN, half a hole": "536.1 (1.26)", "LAK, whole hole": "535.8 (1.17)"}, "edge_eV": {"r²SCAN, whole hole": 532.61, "r²SCAN, half a hole": 532.62, "LAK, whole hole": 532.58}, "mean_energy_eV": {"r²SCAN, whole hole": 538.54, "r²SCAN, half a hole": 539.0, "LAK, whole hole": 538.52}}, {"O": "atom 145", "neighbours_(and_how_many_O_each_metal_has)": "Ga at 1.88 Å (5 O), Zn at 1.90 Å (4 O), In at 2.27 Å (5 O), Zn at 2.28 Å (5 O)", "initial-state_shift_in_r²SCAN_eV": 0.04, "cross-section_in_Mb_at_every_0.5_eV_from_528_eV": {"r²SCAN, whole hole": "0.00 0.00 0.00 0.00 0.00 0.00 0.02 0.11 0.37 0.70 0.85 0.93 0.93 0.96 0.99 0.84 0.62 0.58 0.61 0.63 0.57 0.56 0.55 0.54 0.58 0.59 0.56 0.54 0.51 0.46 0.42 0.40 0.35 0.33 0.35 0.34 0.30 0.31 0.38 0.43 0.45"}, "peaks_in_eV_(and_Mb)": {"r²SCAN, whole hole": "534.9 (0.99), 537.3 (0.63), 540.3 (0.59)", "r²SCAN, half a hole": "534.9 (1.21), 536.9 (0.78), 540.9 (0.74)", "LAK, whole hole": "534.8 (0.98), 537.3 (0.60), 540.2 (0.58)"}, "edge_eV": {"r²SCAN, whole hole": 531.81, "r²SCAN, half a hole": 531.73, "LAK, whole hole": 531.7}, "mean_energy_eV": {"r²SCAN, whole hole": 538.53, "r²SCAN, half a hole": 538.74, "LAK, whole hole": 538.49}}, {"O": "atom 167", "neighbours_(and_how_many_O_each_metal_has)": "Ga at 1.92 Å (5 O), Ga at 1.94 Å (5 O), Zn at 2.03 Å (4 O), In at 2.43 Å (6 O)", "initial-state_shift_in_r²SCAN_eV": 0.09, "cross-section_in_Mb_at_every_0.5_eV_from_528_eV": {"r²SCAN, whole hole": "0.00 0.00 0.00 0.00 0.00 0.00 0.02 0.06 0.14 0.32 0.66 1.04 1.21 1.17 1.06 0.94 0.82 0.64 0.50 0.50 0.57 0.59 0.56 0.48 0.43 0.48 0.59 0.64 0.55 0.45 0.43 0.45 0.47 0.50 0.49 0.44 0.37 0.35 0.37 0.36 0.34"}, "peaks_in_eV_(and_Mb)": {"r²SCAN, whole hole": "534.1 (1.21), 538.4 (0.60), 541.4 (0.64), 544.7 (0.50)", "r²SCAN, half a hole": "535.5 (1.22), 538.4 (0.74), 541.2 (0.78), 544.5 (0.61)", "LAK, whole hole": "534.2 (1.18), 538.4 (0.57), 541.4 (0.60), 544.6 (0.49)"}, "edge_eV": {"r²SCAN, whole hole": 532.35, "r²SCAN, half a hole": 532.3, "LAK, whole hole": 532.3}, "mean_energy_eV": {"r²SCAN, whole hole": 538.8, "r²SCAN, half a hole": 539.03, "LAK, whole hole": 538.76}}, {"O": "atom 131", "neighbours_(and_how_many_O_each_metal_has)": "Ga at 1.83 Å (4 O), Ga at 1.84 Å (4 O), Zn at 2.35 Å (5 O), In at 2.37 Å (6 O)", "initial-state_shift_in_r²SCAN_eV": 0.06, "cross-section_in_Mb_at_every_0.5_eV_from_528_eV": {"r²SCAN, whole hole": "0.00 0.00 0.00 0.00 0.00 0.00 0.01 0.03 0.09 0.20 0.38 0.64 0.89 1.06 1.08 0.96 0.89 0.91 0.95 0.99 1.04 0.95 0.72 0.58 0.61 0.65 0.57 0.46 0.41 0.38 0.35 0.38 0.36 0.28 0.22 0.21 0.22 0.25 0.28 0.30 0.30"}, "peaks_in_eV_(and_Mb)": {"r²SCAN, whole hole": "534.8 (1.10), 538.0 (1.04), 540.4 (0.65)", "r²SCAN, half a hole": "535.0 (1.05), 538.1 (1.29), 540.1 (0.97), 547.4 (0.35)", "LAK, whole hole": "534.8 (1.08), 538.0 (1.00), 540.4 (0.62)"}, "edge_eV": {"r²SCAN, whole hole": 532.66, "r²SCAN, half a hole": 532.81, "LAK, whole hole": 532.61}, "mean_energy_eV": {"r²SCAN, whole hole": 538.5, "r²SCAN, half a hole": 538.99, "LAK, whole hole": 538.47}}, {"O": "atom 117", "neighbours_(and_how_many_O_each_metal_has)": "Zn at 1.97 Å (4 O), Zn at 2.05 Å (6 O), In at 2.08 Å (6 O), In at 2.09 Å (5 O)", "initial-state_shift_in_r²SCAN_eV": -0.49, "cross-section_in_Mb_at_every_0.5_eV_from_528_eV": {"r²SCAN, whole hole": "0.00 0.00 0.00 0.00 0.00 0.02 0.07 0.16 0.26 0.41 0.55 0.57 0.59 0.65 0.72 0.83 1.00 1.08 0.92 0.76 0.78 0.87 0.92 0.86 0.75 0.65 0.57 0.50 0.44 0.40 0.37 0.34 0.31 0.28 0.27 0.30 0.32 0.34 0.33 0.32 0.30"}, "peaks_in_eV_(and_Mb)": {"r²SCAN, whole hole": "536.4 (1.08), 539.0 (0.92), 546.5 (0.34)", "r²SCAN, half a hole": "536.5 (1.13), 539.2 (1.09), 546.2 (0.40)", "LAK, whole hole": "536.3 (1.05), 538.9 (0.87), 546.4 (0.34)"}, "edge_eV": {"r²SCAN, whole hole": 531.96, "r²SCAN, half a hole": 531.92, "LAK, whole hole": 531.99}, "mean_energy_eV": {"r²SCAN, whole hole": 538.69, "r²SCAN, half a hole": 539.04, "LAK, whole hole": 538.67}}, {"O": "atom 80", "neighbours_(and_how_many_O_each_metal_has)": "Ga at 1.83 Å (4 O), Ga at 1.84 Å (4 O), Zn at 2.06 Å (4 O)", "initial-state_shift_in_r²SCAN_eV": 0.16, "cross-section_in_Mb_at_every_0.5_eV_from_528_eV": {"r²SCAN, whole hole": "0.00 0.00 0.00 0.00 0.00 0.00 0.01 0.03 0.09 0.20 0.36 0.59 0.92 1.08 1.11 1.21 1.16 0.92 0.93 1.10 1.07 0.85 0.57 0.42 0.42 0.42 0.38 0.34 0.34 0.36 0.33 0.31 0.29 0.28 0.28 0.30 0.32 0.34 0.37 0.38 0.38"}, "peaks_in_eV_(and_Mb)": {"r²SCAN, whole hole": "535.7 (1.23), 537.7 (1.11)", "r²SCAN, half a hole": "535.6 (1.18), 538.1 (1.50)", "LAK, whole hole": "535.6 (1.19), 537.7 (1.03)"}, "edge_eV": {"r²SCAN, whole hole": 532.66, "r²SCAN, half a hole": 532.93, "LAK, whole hole": 532.61}, "mean_energy_eV": {"r²SCAN, whole hole": 538.5, "r²SCAN, half a hole": 538.95, "LAK, whole hole": 538.45}}, {"O": "atom 81", "neighbours_(and_how_many_O_each_metal_has)": "Ga at 1.88 Å (5 O), Ga at 1.89 Å (4 O), Zn at 2.10 Å (4 O), Zn at 2.12 Å (6 O)", "initial-state_shift_in_r²SCAN_eV": -0.12, "cross-section_in_Mb_at_every_0.5_eV_from_528_eV": {"r²SCAN, whole hole": "0.00 0.00 0.00 0.00 0.00 0.01 0.03 0.08 0.16 0.30 0.52 0.80 0.91 0.92 0.88 0.78 0.78 0.73 0.63 0.71 0.79 0.75 0.70 0.77 0.94 0.96 0.84 0.65 0.49 0.41 0.36 0.33 0.32 0.36 0.41 0.40 0.35 0.31 0.28 0.29 0.33"}, "peaks_in_eV_(and_Mb)": {"r²SCAN, whole hole": "534.6 (0.92), 538.0 (0.79), 540.3 (0.97), 545.2 (0.41)", "r²SCAN, half a hole": "534.9 (0.96), 538.0 (0.92), 540.8 (1.18), 544.9 (0.51)", "LAK, whole hole": "534.6 (0.90), 538.0 (0.75), 540.3 (0.92), 545.2 (0.39)"}, "edge_eV": {"r²SCAN, whole hole": 532.33, "r²SCAN, half a hole": 532.5, "LAK, whole hole": 532.25}, "mean_energy_eV": {"r²SCAN, whole hole": 538.86, "r²SCAN, half a hole": 539.25, "LAK, whole hole": 538.85}}, {"O": "atom 106", "neighbours_(and_how_many_O_each_metal_has)": "Zn at 1.96 Å (4 O), Zn at 2.02 Å (4 O), In at 2.15 Å (5 O), In at 2.20 Å (5 O)", "initial-state_shift_in_r²SCAN_eV": 0.33, "cross-section_in_Mb_at_every_0.5_eV_from_528_eV": {"r²SCAN, whole hole": "0.00 0.00 0.00 0.00 0.00 0.01 0.05 0.14 0.34 0.69 0.89 0.81 0.81 0.91 0.99 0.98 0.81 0.74 0.71 0.67 0.65 0.61 0.58 0.50 0.45 0.44 0.41 0.39 0.39 0.37 0.34 0.35 0.39 0.45 0.47 0.49 0.50 0.46 0.41 0.38 0.37"}, "peaks_in_eV_(and_Mb)": {"r²SCAN, whole hole": "533.0 (0.89), 535.2 (1.01), 545.9 (0.50)", "r²SCAN, half a hole": "533.2 (0.87), 535.6 (1.11), 545.7 (0.57)", "LAK, whole hole": "532.9 (0.88), 535.2 (0.98), 545.9 (0.49)"}, "edge_eV": {"r²SCAN, whole hole": 531.81, "r²SCAN, half a hole": 531.65, "LAK, whole hole": 531.74}, "mean_energy_eV": {"r²SCAN, whole hole": 538.62, "r²SCAN, half a hole": 538.78, "LAK, whole hole": 538.58}}], "mean_spectrum_of_those_atoms": {"cross-section_in_Mb_at_every_0.5_eV_from_528_eV": {"r²SCAN, whole hole": "0.00 0.00 0.00 0.00 0.00 0.01 0.03 0.08 0.19 0.38 0.58 0.76 0.90 0.97 0.98 0.95 0.90 0.83 0.77 0.77 0.78 0.73 0.65 0.59 0.59 0.59 0.55 0.50 0.45 0.41 0.37 0.36 0.35 0.34 0.35 0.35 0.33 0.33 0.34 0.35 0.35", "r²SCAN, half a hole": "0.00 0.00 0.00 0.00 0.00 0.02 0.05 0.11 0.21 0.35 0.50 0.66 0.78 0.88 0.98 1.03 1.01 0.95 0.92 0.93 0.97 0.93 0.82 0.77 0.78 0.79 0.75 0.67 0.59 0.52 0.48 0.45 0.42 0.42 0.42 0.40 0.39 0.39 0.40 0.40 0.39", "LAK, whole hole": "0.00 0.00 0.00 0.00 0.00 0.01 0.03 0.09 0.21 0.40 0.59 0.75 0.88 0.96 0.97 0.94 0.88 0.80 0.73 0.73 0.74 0.69 0.61 0.56 0.56 0.56 0.53 0.48 0.44 0.40 0.37 0.36 0.35 0.34 0.34 0.34 0.33 0.33 0.34 0.34 0.34"}, "peaks_in_eV_(and_Mb)": {"r²SCAN, whole hole": "534.8 (0.98)", "r²SCAN, half a hole": "535.6 (1.03), 538.1 (0.97)", "LAK, whole hole": "534.8 (0.98)"}, "edge_eV": {"r²SCAN, whole hole": 532.18, "r²SCAN, half a hole": 532.15, "LAK, whole hole": 532.12}, "mean_energy_eV": {"r²SCAN, whole hole": 538.63, "r²SCAN, half a hole": 538.97, "LAK, whole hole": 538.6}}, "run_times": ["r²SCAN ground state, with core levels and field gradients, in VASP (174 atoms): 530 s on 16 vCPUs (AMD EPYC).", "r²SCAN single point with a core hole, and its absorption at that density, in VASP, 8 runs (174 atoms): 1,503 to 5,190 s each on 16 vCPUs (AMD EPYC, Intel Xeon).", "r²SCAN single point with half a core hole, and its absorption at that density, in VASP, 8 runs (174 atoms): 1,607 to 3,198 s each on 16 vCPUs (AMD EPYC, Intel Xeon).", "LAK single point with a core hole, and its absorption at that density, in VASP, 8 runs (174 atoms): 1,568 to 3,772 s each on 16 vCPUs (AMD EPYC, Intel Xeon).", "LAK ground state, with core levels and field gradients, in VASP (174 atoms): 603 s on 16 vCPUs (AMD EPYC)."]}